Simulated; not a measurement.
{"formula": "YbTe", "space_group": "Fm-3m", "property": "a calculation that gave no result", "of": "the electronic and static permittivities, Born charges and optical vibrations at Γ", "method": {"name": "the dielectric response, starting from the crystal as relaxed in HSEsol", "program": "our DFT code", "in_general": "Perturbation theory gives the electronic permittivity and, except in most magnets, the Born charges. Where it can't take the ground state's functional, another stands in. Harmonic vibrations give the ions' part. Against measurements, r²SCAN's electronic permittivity was typically 5% off (HSE06's 2%), at worst 31% high or 66% low, and the top frequency 3%. Across 120 crystals, r²SCAN's static permittivity was typically 4% off below 20, and 21% above. Our DFT code gives the electrons' response and force constants. A repeat uses VASP. Our own scripts take slopes where runs give only forces or Berry phases, impose symmetry and sum rules, find the modes, and apply Gonze and Lee's formulas."}, "notes": ["Its times may leave out other runs that it had begun."], "structure": {"cell": {"a": 6.309}, "sites": [["Yb", "4a", 0, 0, 0], ["Te", "4b", 0.5, 0.5, 0.5]], "relaxed_in": "HSEsol", "starting_structure": "a measured one from the Crystallography Open Database"}, "notes_on_the_results": {"notes": ["The electrons, or their response, did not reach self-consistency."]}, "run_times": {"this_calculation": ["Our DFT code, HSEsol single point (2 atoms, 5×5×5 k-mesh): 6 s on 16 vCPUs (Intel Xeon).", "Our DFT code, HSEsol DFPT permittivity and Born charges with their ground state, with its SCF unconverged, 2 runs (2 atoms, 5×5×5 k-mesh): 3 to 5 s each on 16 vCPUs (Intel Xeon).", "Together these used 3.7 vCPU-minutes."]}}